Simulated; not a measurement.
{"formula": "Sn2(SO4)3", "space_group": "P-1", "property": "band gap", "method": {"name": "HSE06, without phonons or spin–orbit coupling, but for the values that name the coupling", "program": "dft"}, "notes": ["HSE06's band edges were sought on its k-mesh, at points where the ground state's bands lie at or near their edges, and where its own levels pointed to a narrower gap. So a place that symmetry doesn't fix is usually taken from those bands, and is only rough.", "The change that spin–orbit coupling makes to the gap is from HSE06 made self-consistent with it.", "Coordinates of k are in the reciprocal axes of the conventional cell."], "values": {"band_gap_eV": 4.67, "gap_type": "indirect", "valence_top_at": "zone-boundary point k = (0.5, 0, 0.5)", "conduction_bottom_at": "near k = (0.1, −0.16, 0.09)", "least_direct_gap_eV": 4.85, "least_direct_gap_at": "near k = (0.26, 0.07, 0.19)", "band_gap_with_spin_orbit_eV": 4.67, "least_direct_gap_with_spin_orbit_eV": 4.85}, "structure": {"cell": {"a": 4.866, "b": 8.196, "c": 12.192, "alpha": 89.03, "beta": 86.52, "gamma": 73.25}, "sites": [["Sn", "1a", 0, 0, 0], ["Sn", "1b", 0, 0, 0.5], ["Sn", "2i", 0.2101, 0.4787, 0.2439], ["S", "2i", 0.1388, 0.8433, 0.7501], ["S", "2i", 0.3689, 0.2855, 0.5146], ["S", "2i", 0.3654, 0.2787, 0.9579], ["O", "2i", 0.0436, 0.7011, 0.7125], ["O", "2i", 0.0585, 0.0676, 0.1566], ["O", "2i", 0.109, 0.9748, 0.6613], ["O", "2i", 0.1951, 0.3579, 0.6108], ["O", "2i", 0.2065, 0.3582, 0.0564], ["O", "2i", 0.2795, 0.1391, 0.4688], ["O", "2i", 0.2917, 0.1146, 0.9339], ["O", "2i", 0.3139, 0.7768, 0.0243], ["O", "2i", 0.3248, 0.7912, 0.4511], ["O", "2i", 0.3217, 0.3847, 0.8609], ["O", "2i", 0.3746, 0.4025, 0.4241], ["O", "2i", 0.4346, 0.7893, 0.7814]], "relaxed_in": "r²SCAN", "starting_structure": "a calculated one from the Open Quantum Materials Database"}, "ground_state": {"method": "r²SCAN", "program": "dft", "energy_above_hull_meV_per_atom": 1, "band_gap_eV": 3.78, "band_gap_with_spin_orbit_eV": 3.78, "magnetic_order": "none"}, "notes_on_the_results": {"on_the_method": {"known_error": "In our tests on crystals other than halides to which it gave 4 to 6 eV, HSE06 missed 14 measured band gaps by 0.4 eV on average, nearly always too narrow, and 28 edges of absorption by as much, either way."}}, "run_times": {"this_property": ["HSE06 single point with band energies, 2 runs (34 atoms): 35 s (12 k-points, bands at 2 k-points) and 56 s (16 k-points, bands at 6 k-points) on 16 vCPUs (AMD EPYC).", "HSE06+SOC single point with band energies (34 atoms, 12 k-points, bands at 2 k-points): 3.2 min on 32 vCPUs (AMD EPYC).", "Together these used 2.1 vCPU-hours."]}}